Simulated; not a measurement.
{"formula": "Sc2Te3", "space_group": "Immm", "property": "spin–orbit splittings at the band edges", "method": {"name": "r²SCAN with spin–orbit coupling", "program": "dft", "known_error": "In our tests on 11 semiconductors with no atom heavier than tellurium, r²SCAN's split-off energies were typically 5% under the measured ones (in Carrier and Wei, arXiv:cond-mat/0403409), while its gaps are usually too narrow, and its spin splittings have had only one test against measurement (Sakano et al., arXiv:1205.3005)."}, "notes": ["The bands, and so the gap, were made self-consistent with spin–orbit coupling, with no atom moved.", "The remaining notes are on the crystal's structure and ground state.", "With spin–orbit coupling a gap in r²SCAN+rVV10 is usually too narrow, so it needn't be nearer the real one than the gap without."], "caution": "The crystal's structure or ground state is in some doubt; see the notes after the results.", "values": {"r²SCAN_gap_without_the_coupling_eV": 0.26, "r²SCAN_gap_with_the_coupling_eV": 0.0}, "structure": {"cell": {"a": 4.085, "b": 5.829, "c": 12.594}, "sites": [["Sc", "4i", 0, 0, 0.1639], ["Te", "2b", 0, 0.5, 0.5], ["Te", "4j", 0.5, 0, 0.3276]], "relaxed_in": "r²SCAN+rVV10", "starting_structure": "a calculated one from the Alexandria database"}, "ground_state": {"method": "r²SCAN+rVV10", "program": "dft", "energy_above_hull_meV_per_atom": 36, "magnetic_order": "none"}, "notes_on_the_results": {"notes": ["With the coupling any gap is under 0.05 eV in this functional, so there are no band edges to tell of.", "HSE06 with the coupling keeps a gap, of 0.29 eV.", "The remaining notes are on the crystal's structure and ground state.", "The crystal lies 36 meV per atom above another structure of this formula, a measured one (COD 9008008) in space group Fddd.", "In r²SCAN+rVV10, a gap as narrow as this crystal's is often half the real one, or less."]}, "run_times": {"this_property": ["r²SCAN single point, 2 runs (5 atoms): 6 s (64 k-points) and 7 s (243 k-points) on 4 vCPUs (AMD EPYC).", "r²SCAN single point with band energies, 2 runs (5 atoms, 144 k-points): 6 s (bands at 18 k-points) and 12 s (bands at 163 k-points) on 4 vCPUs (AMD EPYC).", "r²SCAN+SOC single point with band energies (5 atoms, 120 k-points, with a search for the band edges over many further k-points): 6 s on 16 vCPUs (AMD EPYC).", "Together these used 3.7 vCPU-minutes."]}}